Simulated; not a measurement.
{"formula": "Na3N", "space_group": "Pm-3m", "property": "electric field gradients and quadrupole couplings", "method": {"name": "r²SCAN+rVV10", "program": "dft", "known_error": "In our tests on 74 crystals, 83 quadrupole couplings of various elements lay typically 10% from the measured ones, and within 25% four times in five, though small ones can be far off."}, "notes": ["The gradients are for atoms at rest. Vzz is the tensor's principal value of largest size. A coupling is the size of eQVzz/h, for the isotope's tabulated quadrupole moment Q (Stone, IAEA, INDC(NDS)-0833, 2021)."], "caution": "The crystal's structure or ground state is in some doubt; see the notes after the results.", "values": {"sites": {"Na": {"Vzz_1e21_V_per_m2": -4.69, "asymmetry": 0.0, "Vzz_axis": "along ⟨100⟩ (towards a neighbouring N)", "isotope": "23Na", "quadrupole_coupling_size_MHz": 11.8, "highest_NQR_line_MHz": 5.9}, "N": {"Vzz_1e21_V_per_m2": 0.0}}}, "structure": {"cell": {"a": 4.698}, "sites": [["Na", "3c", 0, 0.5, 0.5], ["N", "1b", 0.5, 0.5, 0.5]], "relaxed_in": "r²SCAN+rVV10", "starting_structure": "a measured one from the Crystallography Open Database"}, "ground_state": {"method": "r²SCAN+rVV10", "program": "dft", "energy_above_hull_meV_per_atom": 260, "magnetic_order": "none"}, "notes_on_the_results": {"notes": ["Among the atoms of Na, Vzz lies along 3 different directions.", "The remaining notes are on the crystal's structure and ground state.", "The ground state's bands, in r²SCAN+rVV10, touch or overlap only slightly, and that functional can close a real gap."]}, "run_times": {"this_property": ["r²SCAN+rVV10 single point with electric field gradients (4 atoms, 9,826 k-points): 6 s on 16 vCPUs (AMD EPYC).", "r²SCAN+rVV10 single point with electric field gradients (4 atoms, 4,000 k-points): 8 s on 4 vCPUs (AMD EPYC).", "Together these used 2.1 vCPU-minutes."]}}